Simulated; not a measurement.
{"formula": "Ni2CrO2(BO3)", "space_group": "Pbam", "property": "electric field gradients and quadrupole couplings", "method": {"name": "r²SCAN+U (U = 2.4 eV on Ni and 1 eV on Cr)", "program": "our DFT code", "known_error": "In our tests on 74 crystals, none a known magnet or with a U, 83 quadrupole couplings lay typically 10% from the measured ones, but small ones can be far off, and in four salts with nearly degenerate d orbitals Fe's Mössbauer splittings were mostly 1.6 to 3 times too large."}, "notes": ["The gradients are for atoms at rest. Vzz is the tensor's principal value of largest size. A coupling is the size of eQVzz/h, for the isotope's tabulated quadrupole moment Q (Stone, IAEA, INDC(NDS)-0833, 2021). A site's number counts its element's sites in the structure's order.", "The gradients are those of the magnetic state, whose order, uneven filling of the orbitals or slight distortion can give a site a gradient or an asymmetry that the structure's symmetry forbids. Where it makes a site's atoms differ, the largest is given. An NQR line leaves out the hyperfine field of that order, which would split it.", "The remaining notes are on the crystal's structure and ground state.", "In our tests on oxides, the gap in r²SCAN with a U missed measured ones by 0.5 eV on average, and was about as often too wide as too narrow.", "r²SCAN+U can choose the wrong magnetic order, or give one to a crystal that really has none."], "caution": "Some of these results are doubtful; see the notes after them.", "values": {"sites": {"Ni1": {"Vzz_1e21_V_per_m2": -7.15, "asymmetry": 0.02, "isotope": "61Ni", "quadrupole_coupling_size_MHz": 28.0, "highest_NQR_line_MHz": 14.0}, "Ni2": {"Vzz_1e21_V_per_m2": -2.18, "asymmetry": 0.31, "isotope": "61Ni", "quadrupole_coupling_size_MHz": 8.52, "highest_NQR_line_MHz": 4.33}, "Ni3": {"Vzz_1e21_V_per_m2": -7.88, "asymmetry": 0.03, "isotope": "61Ni", "quadrupole_coupling_size_MHz": 30.8, "highest_NQR_line_MHz": 15.4}, "Cr": {"Vzz_1e21_V_per_m2": 3.5, "asymmetry": 0.65, "isotope": "53Cr", "quadrupole_coupling_size_MHz": 12.7, "highest_NQR_line_MHz": 6.77}, "B": {"Vzz_1e21_V_per_m2": 2.68, "asymmetry": 0.08, "Vzz_axis": "along c", "isotope": "11B", "quadrupole_coupling_size_MHz": 2.63, "highest_NQR_line_MHz": 1.31}, "O1": {"Vzz_1e21_V_per_m2": -0.96, "asymmetry": 0.36, "isotope": "17O", "quadrupole_coupling_size_MHz": 0.597, "highest_NQR_line_MHz": 0.175}, "O2": {"Vzz_1e21_V_per_m2": -4.03, "asymmetry": 0.81, "isotope": "17O", "quadrupole_coupling_size_MHz": 2.49, "highest_NQR_line_MHz": 0.68}, "O3": {"Vzz_1e21_V_per_m2": 5.42, "asymmetry": 0.81, "isotope": "17O", "quadrupole_coupling_size_MHz": 3.35, "highest_NQR_line_MHz": 0.914}, "O4": {"Vzz_1e21_V_per_m2": 5.76, "asymmetry": 0.5, "isotope": "17O", "quadrupole_coupling_size_MHz": 3.56, "highest_NQR_line_MHz": 1.02}, "O5": {"Vzz_1e21_V_per_m2": 4.96, "asymmetry": 0.37, "isotope": "17O", "quadrupole_coupling_size_MHz": 3.07, "highest_NQR_line_MHz": 0.898}}}, "structure": {"cell": {"a": 9.227, "b": 12.109, "c": 2.991}, "sites": [["Ni", "2a", 0, 0, 0], ["Ni", "2d", 0, 0.5, 0.5], ["Ni", "4g", -0.0004, 0.2811, 0], ["Cr", "4h", 0.2408, 0.1138, 0.5], ["B", "4h", 0.2294, 0.8608, 0.5], ["O", "4g", 0.1099, 0.1431, 0], ["O", "4g", 0.1192, 0.577, 0], ["O", "4h", 0.1222, 0.3593, 0.5], ["O", "4h", 0.1525, 0.9591, 0.5], ["O", "4h", 0.1548, 0.762, 0.5]], "relaxed_in": "r²SCAN+U (U = 2.4 eV on Ni and 1 eV on Cr)", "starting_structure": "a calculated one from the Materials Project"}, "ground_state": {"method": "r²SCAN+U", "program": "our DFT code", "energy_above_hull_meV_per_atom": 0, "magnetic_order": "antiferromagnetic"}, "notes_on_the_results": {"notes": ["By Löwdin's projections, B's p orbital along the axis of Vzz holds 0.53 electrons, and the two across it 0.64 each on average. These counts move charge from anions to cations, so they compare only between sites with like neighbours, and to about 0.03 electron. In our tests an imbalance of under 0.2 electron followed the gradient poorly.", "The gradient at Ni1, Ni2 and Ni3 is less sure than the known error says. In our repeats of gradients over 0.3 × 10²¹ V/m² that passed our other checks, our DFT code's and VASP's sizes differed by over a quarter at 17 of 48 sites of Ni and 12 of 44 of Ir, against 4% of all others.", "Where the asymmetry is near 1, Vzz's sign and axis say little."]}, "run_times": {"this_property": ["Our DFT code, r²SCAN+U single point with electric field gradients (36 atoms, 108 k-points, spin-polarised): 69 s on 16 vCPUs (AMD EPYC).", "Our DFT code, r²SCAN+U single point (36 atoms, 108 k-points, spin-polarised): 91 s on 16 vCPUs (AMD EPYC).", "Together these used 43 vCPU-minutes."]}}